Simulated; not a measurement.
{"formula": "NaLiZnP2O7", "space_group": "C222_1", "property": "relaxed structure and formation energy", "method": {"name": "r²SCAN", "program": "dft", "known_error": "On oxides and halides in our tests, it missed measured formation enthalpies by 0.07 eV per atom and volumes by 1% on average. Its competing phases and elements may have used any of our builds. Put on one zero, their energies agreed within 0.13 meV per atom in nine of ten, but about one magnetic run in fifty ended in another state."}, "notes": ["A learned potential took the relaxation's first steps, and DFT finished it. No distortion of lower symmetry was looked for, except any that an order of spins or orbitals brings, so the crystal may be unstable against one.", "The hull is built from a list of measured and predicted phases of these elements, in the same method. Most of those were relaxed by a learned potential and then loosely by DFT, which in a few left the potential's cell as it was.", "A label such as O1 counts that element's sites, in the structure's order.", "Our list of phases has no other structure of this formula, so none was compared.", "The relaxed crystal is itself among the listed phases, one from the Materials Project.", "The gap in r²SCAN is typically 20 to 30% too narrow, by our tests."], "structure": {"cell": {"a": 7.617, "b": 12.421, "c": 6.238}, "sites": [["Na", "4a", 0.2553, 0, 0], ["Li", "4b", 0, 0.213, 0.25], ["Zn", "4b", 0, 0.7842, 0.25], ["P", "8c", 0.1942, 0.3837, 0.9954], ["O", "4a", 0.5942, 0, 0], ["O", "8c", 0.0403, 0.3042, 0.0031], ["O", "8c", 0.2015, 0.1235, 0.292], ["O", "8c", 0.1985, 0.1202, 0.7019]], "relaxed_in": "r²SCAN", "before_relaxation": {"source": "a calculated one from the Materials Project", "space_group": "C222_1", "cell": {"a": 7.572, "b": 12.603, "c": 6.435}, "sites": [["Na", "4a", 0.2411, 0, 0], ["Li", "4b", 0, 0.2142, 0.25], ["Zn", "4b", 0, 0.7833, 0.25], ["P", "8c", 0.1917, 0.3849, 0.9964], ["O", "4a", 0.5876, 0, 0], ["O", "8c", 0.0373, 0.3044, 0.0017], ["O", "8c", 0.2013, 0.1208, 0.2985], ["O", "8c", 0.2015, 0.1193, 0.7007]]}}, "values": {"formation_energy_eV_per_atom": -2.368, "energy_above_hull_meV_per_atom": 0, "cohesive_energy_eV_per_atom": 4.93, "band_gap_eV": 5.11, "gap_is_direct": true, "least_direct_gap_eV": 5.11, "density_g_per_cm3": 3.03, "volume_Å3_per_atom": 12.3, "magnetic_order": "none", "dimensions_of_bonding": 3, "is_polar": false, "nearest_neighbours_Å": {"P–O": 1.5, "Li–O": 1.91, "Zn–O": 1.95, "Na–O": 2.42}, "neighbours": {"Na": "5 O (4 at 2.42 and 1 at 2.58 Å) [NaO₅ square pyramid]", "Li": "4 O (2 at 1.91 and 2 at 1.94 Å) [LiO₄ tetrahedron]", "Zn": "4 O at 1.95 Å [ZnO₄ tetrahedron, angles 105 to 111°]", "P": "4 O (1 at 1.50, 2 at 1.53 and 1 at 1.63 Å)", "O1": "2 P at 1.63 Å (124° apart) and 1 Na at 2.58 Å", "O2": "1 P at 1.53 Å, 1 Li at 1.94 Å and 1 Zn at 1.95 Å", "O3": "1 P at 1.50 Å, 1 Li at 1.91 Å and 1 Na at 2.42 Å", "O4": "1 P at 1.53 Å, 1 Zn at 1.95 Å (P–O–Zn 124°) and 1 Na at 2.42 Å"}, "shortest_distances_of_other_pairs_Å": {"Li–Zn": 3.12, "Na–Li": 3.63, "Na–Zn": 3.66}, "lowest_mixture_of_other_formulas": [{"formula": "LiZnPO4", "space_group": "R3", "share_of_atoms": 0.583, "formation_energy_eV_per_atom": -2.335, "structure_is_from": "the Materials Project"}, {"formula": "NaPO3", "space_group": "P-1", "share_of_atoms": 0.417, "formation_energy_eV_per_atom": -2.407, "structure_is_from": "the Materials Project"}], "energy_above_that_mixture_meV_per_atom": -3}, "notes_on_the_results": {"notes": ["Through its 5 O, Na shares corners with 2 Li, 2 Zn and 6 P. Through its 4 O, Li shares corners with 2 Na, 2 Zn and 4 P. Through its 4 O, Zn shares corners with 2 Na, 2 Li and 4 P. Through its 4 O, P shares corners with 3 Na, 2 Li, 2 Zn and 1 P (P–O–P 124°).", "The formation energy is relative to bcc Na, bcc Li, hcp Zn, black P (measured enthalpies usually start from red P or else from white P, which lies higher) and O₂ molecules.", "No moments survive from a start with parallel spins.", "The band gap is direct, at Γ."]}, "run_times": {"relaxation_and_ground_state": ["The learned potential PET-MAD, first guess at the structure, which DFT may not use (24 atoms): 14 s on 4 vCPUs (AMD EPYC).", "r²SCAN single point, 2 runs (24 atoms): 26 s (36 k-points, spin-polarised) and 33 s (120 k-points) on 4 vCPUs (AMD EPYC).", "r²SCAN relaxation (24 atoms, 36 k-points, 7 steps): 12 s on 16 vCPUs (AMD EPYC).", "r²SCAN single point with band energies (24 atoms, 36 k-points, bands at 56 k-points): 13 s on 16 vCPUs (AMD EPYC).", "r²SCAN single point with band energies (24 atoms, 36 k-points, bands at 4 k-points): 16 s on 4 vCPUs (AMD EPYC).", "Together these used 13 vCPU-minutes."]}}